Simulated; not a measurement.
{"formula": "La(OH)3", "space_group": "P6_3/m", "property": "effective masses", "method": {"name": "r²SCAN without spin–orbit coupling or phonons, as the bare bands' conductivity masses, averaged over each edge's carriers at 300 K", "program": "The DFT code and BoltzTraP2 26.3.1", "known_error": "In our tests against HSE06 with spin–orbit coupling, r²SCAN's mean masses were 8% off for the electrons of 12 semiconductors and 13% off for the holes of nine, which were mostly too light."}, "notes": ["A carrier's mass is the harmonic mean over directions.", "The distance to the next band is the least at one k-point, among the states within 0.1 eV of the edge.", "The remaining notes are on the crystal's structure and ground state.", "The gap in r²SCAN is typically 20 to 30% too narrow, by our tests."], "structure": {"cell": {"a": 6.552, "c": 3.841}, "sites": [["La", "2c", "1/3", "2/3", 0.25], ["O", "6h", 0.3913, 0.082, 0.25], ["H", "6h", 0.2762, 0.1324, 0.25]], "relaxed_in": "r²SCAN", "starting_structure": "a calculated one from the Materials Project"}, "values": {"electron_mass_mₑ": 0.65, "electron_masses_by_direction_mₑ": {"in the ab plane": 0.69, "along c": 0.58}, "electron_density_of_states_mass_mₑ": 0.63, "effective_density_of_conduction_states_at_300_K_per_cm3": 1.3e+19, "conduction_bottom_at": "Γ", "distance_to_the_next_conduction_band_eV": 1.13, "hole_mass_mₑ": 1.3, "hole_masses_by_direction_mₑ": {"in the ab plane": 2.2, "along c": 0.72}, "hole_density_of_states_mass_mₑ": 1.4, "effective_density_of_valence_states_at_300_K_per_cm3": 4.3e+19, "valence_top_at": "Γ", "distance_to_the_next_valence_band_eV": 0.56}, "ground_state": {"method": "r²SCAN", "program": "dft", "energy_above_hull_meV_per_atom": 0, "magnetic_order": "none"}, "run_times": {"this_property": ["r²SCAN single point with band energies, 2 runs (14 atoms, 96 k-points): 6 s (bands at 54 k-points) and 9 s (bands at 56 k-points) on 4 vCPUs (AMD EPYC).", "r²SCAN single point with band energies, 3 runs (14 atoms, 96 k-points): from 6 s (bands at 112 k-points) to 6 s (bands at 320 k-points) on 16 vCPUs, summing to 18 s.", "BoltzTraP2, band interpolation and Boltzmann transport (14 atoms, 2 bands, 202 irreducible k-points): 5 s on 4 vCPUs (AMD EPYC).", "Together these used 6.1 vCPU-minutes."]}}